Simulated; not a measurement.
{"formula": "SrPtUO6", "space_group": "P-31c", "property": "effective masses", "method": {"name": "r²SCAN without spin–orbit coupling or phonons, as the bare bands' conductivity masses, averaged over each edge's carriers at 300 K", "program": "The DFT code and BoltzTraP2 26.3.1"}, "notes": ["A carrier's mass is the harmonic mean over directions.", "The distance to the next band is the least at one k-point, among the states within 0.1 eV of the edge.", "A density-of-states mass gives the effective density of states at 300 K, and can lie under the conductivity mass where a band isn't parabolic.", "Values are capped at 50 mₑ. A heavier mass is only rough, and the interpolation's noise can make it far too light.", "In reality an actinide's 5f bands are much changed by spin–orbit coupling and by correlation, which are left out, so the figures for any edge that is made of them are only a rough guide.", "The remaining notes are on the crystal's structure and ground state.", "Where empty 5f levels set the gap, that in r²SCAN can be far narrower than a hybrid functional's, and we haven't tested it against measurement.", "With spin–orbit coupling a gap in r²SCAN is usually too narrow, so it needn't be nearer the real one than the gap without."], "caution": "Some of these results are doubtful; see the notes after them.", "structure": {"cell": {"a": 5.351, "c": 11.024}, "sites": [["Sr", "2b", 0, 0, 0], ["Pt", "2c", "1/3", "2/3", 0.25], ["U", "2d", "2/3", "1/3", 0.25], ["O", "12i", 0.0104, 0.3643, 0.1472]], "relaxed_in": "r²SCAN", "starting_structure": "a calculated one from the Alexandria database"}, "values": {"electron_mass_mₑ": 49, "electron_masses_by_direction_mₑ": {"in the ab plane": 36, "along c": "over 50"}, "electron_density_of_states_mass_mₑ": 21, "effective_density_of_conduction_states_at_300_K_per_cm3": 2.5e+21, "conduction_bottom_at": "Γ", "distance_to_the_next_conduction_band_eV": 0.0, "hole_mass_mₑ": 2.0, "hole_masses_by_direction_mₑ": {"in the ab plane": 2.0, "along c": 2.2}, "hole_density_of_states_mass_mₑ": 3.2, "effective_density_of_valence_states_at_300_K_per_cm3": 1.4e+20, "valence_top_at": "Γ", "distance_to_the_next_valence_band_eV": 0.0}, "ground_state": {"method": "r²SCAN", "program": "dft", "energy_above_hull_meV_per_atom": 69, "magnetic_order": "none"}, "notes_on_the_results": {"notes": ["Electrons, whose edge lies at Γ: 35.5 mₑ in the ab plane and 190 along c, with a harmonic mean of 48.6. Their density-of-states mass, with all bands and valleys, is 21.3 mₑ. At the edge's own wavevector, the next band lies 0.02 eV higher. Among the states within 0.1 eV of the edge, that vertical distance falls to zero.", "Two bands meet at the valence top, to within 5 meV.", "The gap of these bands, 1.43 eV, is well under HSE06's with spin–orbit coupling, 2.87, so their edges may be other states than the real ones, or have other shapes."], "on_the_method": {"known_error": "We have no test on bands as narrow as its electrons', whose masses depend strongly on the functional, and whose real carriers often hop as small polarons."}}, "run_times": {"this_property": ["r²SCAN single point with band energies (18 atoms, 48 k-points, bands at 35 k-points): 18 s on 4 vCPUs (Intel Xeon).", "r²SCAN single point with band energies, 4 runs (18 atoms, 48 k-points): from 5 s (bands at 56 k-points) to 39 s (bands at 320 k-points) on 16 vCPUs, summing to 83 s.", "BoltzTraP2, band interpolation and Boltzmann transport (18 atoms, 10 bands, 147 irreducible k-points): 5 s on 4 vCPUs (AMD EPYC).", "Together these used 24 vCPU-minutes."]}}